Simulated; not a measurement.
{"formula": "La2PrNdO4Se3", "space_group": "Amm2", "property": "Bader charges", "method": {"name": "r²SCAN, with Bader's analysis of the density", "program": "our DFT code", "known_error": "In our tests on ten compounds of lanthanides with 4f in the core, our DFT code's charge on the lanthanide was 0.03 to 0.08 e higher than VASP's, and no other element's differed by more."}, "notes": ["Sites are numbered by element in the order of the structure's list, and are given only where an element's atoms differ by 0.05 e or more.", "A Bader charge is not an oxidation state: in a salt it's usually smaller, and in an alloy it also counts how the atoms share the space.", "Our own script averages the atoms' charges, and gives any maximum of the density on a bond between two like atoms of a non-metal or metalloid to those atoms.", "The remaining notes are on the crystal's structure and ground state.", "Pr and Nd are calculated as trivalent, with their 4f electrons held in the core, so those moments and levels are left out. Their PAW files are pslibrary's, regenerated with an added f projector that was set by agreement with VASP.", "Pr's filled 4f level can really lie above the anions' bands, and narrow the gap greatly.", "The gap in r²SCAN is typically 20 to 30% too narrow, by our tests."], "values": {"mean_charges_e": {"La": 2.05, "Pr": 2.13, "Nd": 2.09, "O": -1.38, "Se": -0.93}, "charges_of_unlike_sites_e": {"Se1": -1.21, "Se2": -0.79}, "mean_basin_volumes_Å3": {"La": 19.6, "Pr": 19.6, "Nd": 17.5, "O": 14.5, "Se": 31.4}}, "structure": {"cell": {"a": 8.548, "b": 4.074, "c": 13.125}, "sites": [["La", "4c", 0.2381, 0, 0], ["Pr", "2a", 0, 0, 0.3162], ["Nd", "2b", 0.5, 0, 0.3333], ["O", "2a", 0, 0, 0.9041], ["O", "2b", 0.5, 0, 0.9294], ["O", "4c", 0.2453, 0, 0.4041], ["Se", "2a", 0, 0, 0.6298], ["Se", "4c", 0.3548, 0, 0.6758]], "relaxed_in": "r²SCAN", "starting_structure": "a calculated one from the Open Quantum Materials Database"}, "ground_state": {"method": "r²SCAN", "program": "our DFT code", "energy_above_hull_meV_per_atom": 0, "magnetic_order_without_4f_moments": "none"}, "run_times": {"this_property": ["Our DFT code, r²SCAN single point with Bader charges (11 atoms, 162 k-points): 53 s on 4 vCPUs (Intel Xeon)."]}}